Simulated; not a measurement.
{"formula": "Na2HgPdF6", "space_group": "P1", "property": "band gap", "method": {"name": "HSE06, without phonons or spin–orbit coupling, but for the values that name the coupling", "program": "dft", "known_error": "We have no test on such crystals, and in our tests on nine compounds of Pd, Pt or Ir without moments, none an oxide, fluoride or chloride, HSE06 missed the measured gap by 0.3 eV on average, either way."}, "notes": ["If this gap lies between the filled and the empty d levels of Pd, excitations within that shell can absorb light far below it.", "The change that spin–orbit coupling makes to the gap is from HSE06 made self-consistent with it.", "Coordinates of k are in the reciprocal axes of the conventional cell."], "caution": "The crystal's structure or ground state is in some doubt; see the notes after the results.", "values": {"band_gap_eV": 3.37, "gap_type": "indirect", "valence_top_at": "zone-boundary point k = (0.5, 0.5, 0)", "conduction_bottom_at": "Γ", "least_direct_gap_eV": 3.44, "least_direct_gap_at": "Γ", "band_gap_with_spin_orbit_eV": 3.32, "least_direct_gap_with_spin_orbit_eV": 3.39}, "structure": {"cell": {"a": 3.889, "b": 6.712, "c": 6.786, "alpha": 58.03, "beta": 74.56, "gamma": 81.89}, "sites": [["Na", "1a", 0, 0, 0], ["Na", "1a", 0.3791, 0.4335, 0.0823], ["Hg", "1a", 0.7613, -0.0234, 0.5673], ["Pd", "1a", 0.2555, 0.4845, 0.5981], ["F", "1a", 0.2235, 0.2506, 0.5075], ["F", "1a", 0.2711, 0.7047, 0.7047], ["F", "1a", 0.5076, 0.2492, 0.8442], ["F", "1a", 0.6199, 0.7973, 0.9426], ["F", "1a", 0.8719, 0.2134, 0.1977], ["F", "1a", 0.9803, 0.7219, 0.3719]], "relaxed_in": "r²SCAN", "starting_structure": "a calculated one from the Alexandria database"}, "ground_state": {"method": "r²SCAN", "program": "dft", "energy_above_hull_meV_per_atom": 47, "band_gap_eV": 1.8, "band_gap_with_spin_orbit_eV": 1.74, "magnetic_order": "none"}, "notes_on_the_results": {"notes": ["The remaining notes are on the crystal's structure and ground state.", "The crystal's relaxation moved far from the starting structure."]}, "run_times": {"this_property": ["HSE06 single point with band energies (10 atoms, 96 k-points, bands at 1 k-point): 42 s on 16 vCPUs (Intel Xeon).", "HSE06 single point (10 atoms, 32 k-points): 19 s on 16 vCPUs (Intel Xeon).", "HSE06+SOC single point (10 atoms, 32 k-points): 41 s on 16 vCPUs (AMD EPYC).", "Together these used 27 vCPU-minutes."]}}